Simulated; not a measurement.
{"formula": "KSr3(CO3)4", "space_group": "R32", "property": "relaxed structure and formation energy", "method": {"name": "r²SCAN", "program": "dft", "known_error": "On oxides and halides in our tests, it missed measured formation enthalpies by 0.07 eV per atom and volumes by 1% on average. Its competing phases and elements may have used any of our builds. Put on one zero, their energies agreed within 0.13 meV per atom in nine of ten, but about one magnetic run in fifty ended in another state."}, "notes": ["A learned potential took the relaxation's first steps, and DFT finished it. No distortion of lower symmetry was looked for, except any that an order of spins or orbitals brings, so the crystal may be unstable against one.", "The hull is built from a list of measured and predicted phases of these elements, in the same method. Most of those were relaxed by a learned potential and then loosely by DFT, which in a few left the potential's cell as it was.", "The states at the Fermi level are averaged over about 0.1 eV.", "A label such as C1 counts that element's sites, in the structure's order.", "Our list of phases has no other structure of this formula, so none was compared.", "Without a U, r²SCAN can turn an insulating oxide or halide with moments into a metal.", "r²SCAN can give a metal moments that are too large, or that the real one lacks, and can choose the wrong order."], "caution": "Some of these results are doubtful; see the notes after them.", "structure": {"cell": {"a": 10.604, "c": 9.478}, "sites": [["K", "3a", 0, 0, 0], ["Sr", "9d", 0.5259, 0, 0], ["C", "3b", 0, 0, 0.5], ["C", "9e", 0.4762, 0, 0.5], ["O", "9e", 0.5976, 0, 0.5], ["O", "9e", 0.8786, 0, 0.5], ["O", "18f", 0.0238, 0.2138, 0.816]], "relaxed_in": "r²SCAN", "before_relaxation": {"source": "a calculated one from the Alexandria database", "space_group": "R32", "cell": {"a": 10.712, "c": 9.642}, "sites": [["K", "3a", 0, 0, 0], ["Sr", "9d", 0.5276, 0, 0], ["C", "3b", 0, 0, 0.5], ["C", "9e", 0.4749, 0, 0.5], ["O", "9e", 0.5965, 0, 0.5], ["O", "9e", 0.8787, 0, 0.5], ["O", "18f", 0.0227, 0.2142, 0.8136]]}}, "values": {"formation_energy_eV_per_atom": -2.163, "energy_above_hull_meV_per_atom": 83, "cohesive_energy_eV_per_atom": 5.7, "band_gap_eV": 0.0, "states_at_fermi_level_per_eV_per_atom": 0.62, "unenhanced_sommerfeld_coefficient_mJ_per_K2_per_mol_of_atoms": 1.46, "density_g_per_cm3": 2.93, "volume_Å3_per_atom": 15.38, "magnetic_order": "ferromagnetic", "kind_of_order_is_decided_in_this_method": false, "net_moment_μB_per_formula_unit": 1.0, "dimensions_of_bonding": 3, "is_polar": false, "nearest_neighbours_Å": {"C–O": 1.28, "Sr–O": 2.47, "K–O": 2.77}, "neighbours": {"K": "6 O at 2.77 Å [KO₆ trigonal prism]", "Sr": "6 O (2 at 2.47, 2 at 2.52 and 2 at 2.53 Å) [SrO₆ octahedron, angles 72 to 103°]", "C1 and C2": "3 O at 1.28 to 1.29 Å", "O1 and O2": "1 C at 1.29 Å and 2 Sr at 2.52 to 2.53 Å", "O3": "1 C at 1.28 Å, 1 Sr at 2.47 Å and 1 K at 2.77 Å"}, "lowest_mixture_of_other_formulas": [{"formula": "SrCO3", "space_group": "Pnma", "share_of_atoms": 0.75, "formation_energy_eV_per_atom": -2.464, "structure_is_from": "the Materials Project"}, {"formula": "K2C2O5", "space_group": "P2_1", "share_of_atoms": 0.225, "formation_energy_eV_per_atom": -1.768, "structure_is_from": "our own calculations"}, {"formula": "O2", "space_group": "C2/m", "share_of_atoms": 0.025, "formation_energy_eV_per_atom": -0.028, "structure_is_from": "the Materials Project"}], "energy_above_that_mixture_meV_per_atom": 83}, "notes_on_the_results": {"notes": ["Through its 6 O, Sr shares edges with 2 Sr, and corners with 6 C. Through its 3 O, C1 shares corners with 6 Sr. Through its 3 O, C2 shares corners with 4 Sr. That count leaves out K.", "The formation energy is relative to bcc K, fcc Sr (ferromagnetic in r²SCAN, unlike the real metal; the moments lower that metal by about 8 meV per Sr atom), graphite and O₂ molecules.", "The magnetic order is undecided, since a rougher run with opposed spins, which are slight within the atomic spheres, ended near or below parallel spins and wasn't followed up.", "Its Fermi level lies less than 0.1 eV below a gap of about 5.1 eV, with 1 hole between them for every 20 atoms. A functional without exact exchange, or a high symmetry, can spread out a carrier that the real crystal traps."]}, "run_times": {"relaxation_and_ground_state": ["The learned potential PET-MAD, first guess at the structure, which DFT may not use (20 atoms): 17 s on 4 vCPUs (AMD EPYC).", "r²SCAN single point, 5 runs (20 atoms): from 15 s (80 k-points, light settings) to 46 s (80 k-points, spin-polarised, light settings) on 4 vCPUs, summing to 2.2 min.", "r²SCAN single point, 8 runs: from 7 s (20 atoms, 80 k-points, spin-polarised, light settings) to 27 s (20 atoms, 7×7×7 k-mesh, spin-polarised) on 16 vCPUs, summing to 2.2 min.", "r²SCAN relaxation, 2 runs (20 atoms, 144 k-points, 5 steps): 17 s and 34 s (spin-polarised) on 16 vCPUs (Intel Xeon).", "r²SCAN single point with band energies, 2 runs (20 atoms, 7×7×7 k-mesh, spin-polarised): 27 s (bands at 3 k-points) and 53 s (bands at 94 k-points) on 16 vCPUs (Intel Xeon).", "Together these used 81 vCPU-minutes."]}}